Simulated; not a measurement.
{"formula": "Ti5NiZn4", "space_group": "P4/mmm", "property": "magnetic moments under pressure", "method": {"name": "r²SCAN, from cells of slightly less and more volume with the shape and atoms relaxed, at 0 K", "program": "dft", "known_error": "In our tests of r²SCAN on three strongly magnetic metals, the net moment's fall with pressure was within 12% of the measured one in two of them, but three times too small in YFe₂, and in 29 crystals whose d ln m/d ln V was 1 or more, another meta-GGA found no magnetic order in half, and typically differed by a factor of two in the rest."}, "notes": ["The remaining notes are on the crystal's structure and ground state.", "r²SCAN can give a metal moments that are too large, or that the real one lacks, and can choose the wrong order."], "caution": "The crystal's structure or ground state is in some doubt; see the notes after the results.", "values": {"log_moment_slope_with_log_volume": 1.38, "hydrostatic_bulk_modulus_GPa": 120}, "structure": {"cell": {"a": 2.813, "c": 18.91}, "sites": [["Ti", "1a", 0, 0, 0], ["Ti", "2g", 0, 0, 0.2047], ["Ti", "2g", 0, 0, 0.4101], ["Ni", "1d", 0.5, 0.5, 0.5], ["Zn", "2h", 0.5, 0.5, 0.1023], ["Zn", "2h", 0.5, 0.5, 0.3068]], "relaxed_in": "r²SCAN", "starting_structure": "a calculated one from the Alexandria database"}, "ground_state": {"method": "r²SCAN", "program": "dft", "energy_above_hull_meV_per_atom": 28, "magnetic_order": "ferrimagnetic", "kind_of_order_is_decided_in_this_method": false}, "notes_on_the_results": {"notes": ["With 2% less and more volume (steps of 0.02 in ln V), and the shape and atoms relaxed, in the same magnetic order, the pressure changes by +2.52 and −2.28 GPa, which is a bulk modulus of 120 GPa. Each 1% of volume changes a by 0.38% and c by 0.23%.", "The integral of the spin density's size, which is 0.50 μB per atom, changes by −2.22% when squeezed and by +3.30% when stretched, so d ln m/d ln V is 1.38. The net moment changes by −0.091 and +0.147 μB per formula unit.", "The remaining notes are on the crystal's structure and ground state.", "The crystal's relaxation moved far from the starting structure.", "The magnetic order is undecided, since the lowest states are too close to rank with confidence."]}, "run_times": {"this_property": ["r²SCAN relaxation in a fixed cell, 7 runs (10 atoms, 676 k-points, spin-polarised): from 14 s to 34 s (both of those: 1 step) on 16 vCPUs, summing to 2.5 min."]}}